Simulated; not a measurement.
{"formula": "ErFeO3", "space_group": "Pnma", "property": "relaxed structure and ground state", "method": {"name": "LDA", "program": "our DFT code", "in_general": "The crystal is relaxed with density functional theory in our DFT code, a plane-wave PAW code, using LDA, the local density approximation, with spin. DFT starts from a learned potential's guess (PET-MAD or PET-OMat) where that lies near the starting structure, and from the starting structure too where the guess goes far. A few collinear magnetic orders are tried wherever a moment survives, and the relaxation keeps the starting symmetry unless such an order lowers it. All this is at 0 K, for perfectly ordered crystals, without zero-point energy, spin–orbit coupling, a Hubbard U or long-range dispersion forces.", "caveats": ["Holding 4f in the core can leave false steps in formation energy against La and Lu, which keep it in the valence. We haven't measured them in LDA. A frozen 4f shell overstates the lanthanides' contraction. In our r²SCAN tests against measured cells, insulators' volumes were typically 2% too large with Pr or Nd and 1 to 2% too small with Dy to Tm, against 0.5% too large with Y, La or Lu.", "The ground state's runs didn't search the filling of the open d or f shell, so a state of lower energy, perhaps with a gap, may have been missed.", "Its PAW files were made for PBE, and in tests two programs' LDA formation energies typically differed by 0.01 eV per atom, and by 0.02 in oxides.", "Our PAW files hold the 4f electrons of Er in the core, as those of a trivalent ion, so its 4f moments and levels are left out unless a method treats that shell by name."]}, "notes": ["Er is calculated as trivalent, with its 4f electrons held in the core, so their moment and levels are left out. Its PAW file is pslibrary's, regenerated by Quantum ESPRESSO 7.5's atomic code with an added f projector that was set by agreement with VASP.", "Holding 4f in the core can leave false steps in formation energy against La and Lu, which keep it in the valence. We haven't measured them in LDA. A frozen 4f shell overstates the lanthanides' contraction. In our r²SCAN tests against measured cells, insulators' volumes were typically 2% too large with Pr or Nd and 1 to 2% too small with Dy to Tm, against 0.5% too large with Y, La or Lu."], "structure": {"cell": {"a": 5.429, "b": 7.163, "c": 4.939}, "sites": [["Er", "4c", 0.0804, 0.25, 0.4732], ["Fe", "4a", 0, 0, 0], ["O", "4c", 0.47, 0.25, 0.6043], ["O", "8d", 0.1964, 0.5508, 0.6852]], "relaxed_in": "LDA", "starting_structure": "a measured one from the Crystallography Open Database", "before_relaxation": {"space_group": "Pnma", "cell": {"a": 5.582, "b": 7.591, "c": 5.263}, "sites": [["Er", "4c", 0.0691, 0.25, 0.4815], ["Fe", "4a", 0, 0, 0], ["O", "4c", 0.4594, 0.25, 0.6137], ["O", "8d", 0.1941, 0.5573, 0.691]]}}, "values": {"volume_Å3_per_atom": 9.6, "density_g_per_cm3": 9.37, "formation_energy_eV_per_atom": -2.787, "band_gap_eV": 0.0, "magnetic_order_without_4f_moments": "ferromagnetic", "net_spin_moment_without_4f_moments_μB_per_formula_unit": 1.0, "largest_atomic_spin_moment_without_4f_moments_μB": 0.8}, "measured": ["Measured at an unlisted temperature: a = 5.582 Å, b = 7.591 Å and c = 5.263 Å (Marezio et al., Acta Crystallographica B 26, 2008, 1970; COD 2107087). The relaxed volume is 13.9% smaller. In the measured cell, the relaxed fractional coordinates put every atom within 0.08 Å of its measured place."], "notes_on_the_results": {"notes": ["Relaxed ErFeO₃: space group Pnma, 20 atoms in the primitive cell, 9.60 Å³ per atom, 9.37 g/cm³", "Neighbours: Er has 8 O at 2.17 to 2.48 Å [1 more O at 2.92 Å]. Fe has 6 O (2 at 1.87 and 4 at 1.92 Å) [FeO₆ octahedron, angles 87 to 93°]. O1 has 2 Fe at 1.87 Å (146° apart) and 2 Er at 2.17 and 2.21 Å. O2 has 2 Fe at 1.92 Å (146° apart) and 3 Er (1 at 2.22, 1 at 2.35 and 1 at 2.48 Å). The shortest Er–Fe distance is 2.90 Å, Er–Er 3.50 Å and Fe–Fe 3.58 Å.", "Formation energy: −2.787 eV per atom, from hcp Er (space group P6_3/mmc), hcp Fe (space group P6_3/mmc; LDA puts this form 160 meV per atom lower than bcc Fe) and O₂ molecules.", "Magnetism: ferromagnetic, with a net moment of 1.00 μB per formula unit (μ₀M = 0.243 T). The pairs that O bridges at over 140° are Fe–O–Fe at 3.58 Å (146°) and 3.67 Å (146°). The moments within atomic spheres, whose radii are about 0.4 of each atom's shortest bond and so grow with it, are Fe 0.80, O1 0.04 μB. Er's 4f moment is left out, since its 4f electrons are held in the core.", "This is the lowest state found from 23 collinear starts. On the structure relaxed from parallel spins, rougher runs with fewer k-points give the states these energies in meV per Fe, by the share of Fe–Fe pairs that are opposed: parallel, 0; none at 3.58 Å, 1/4 at 3.67 Å and half at 4.94 Å, +13.9; half at 3.58 Å, none at 3.67 Å and none at 4.94 Å, +16.0; none at 3.58 Å, half at 3.67 Å and all at 4.94 Å, +23; all at 3.58 Å, all at 3.67 Å and none at 4.94 Å, +84. With each relaxed and with the full k-points, the best other state of short period lies 19.2 meV per Fe higher. An order that turns over less often, as with two layers up and two down, or unevenly, as with one spin in four, lies closer to parallel spins, at +12.7 meV per Fe with the full k-points, but isn't counted as the best other state. At least one more order whose period is longer than the shortest in its direction lies closer too, and isn't counted either. The list leaves out further states, from +24 up.", "Band gap (LDA): none, so it is a metal. The density of states at the Fermi level, averaged over about 0.1 eV, is 0.58 per eV per atom. Its spin polarisation is 100%, in favour of the minority spin. It is a half-metal: the majority spin has a gap of 0.70 eV, with the Fermi level 0.44 eV above the gap's lower edge."]}, "run_times": {"this_calculation": ["The learned potential PET-OMat, first guess at the structure, which DFT may not use (20 atoms): 5 s on 4 vCPUs (AMD EPYC).", "Our DFT code, LDA single point, 15 runs (20 atoms): from 5 s (96 k-points, light settings) to 40 s (96 k-points, spin-polarised, light settings) on 4 vCPUs, summing to 5.4 min.", "Our DFT code, LDA single point, 21 runs (spin-polarised): from 11 s (40 atoms, 48 k-points, light settings) to 7.3 min (80 atoms, 128 k-points) on 16 vCPUs, summing to 20 min.", "Our DFT code, LDA relaxation, 6 runs (spin-polarised): from 1.8 min (20 atoms, 180 k-points, 9 steps) to 7.1 min (80 atoms, 48 k-points, 6 steps) on 16 vCPUs (AMD EPYC), summing to 22 min.", "Our DFT code, LDA single point with band energies, 2 runs (20 atoms, 512 k-points, spin-polarised): 18 s (bands at 11 k-points) and 28 s (bands at 215 k-points) on 16 vCPUs (AMD EPYC).", "Together these used 12 vCPU-hours."]}}